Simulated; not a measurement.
{"film": "amorphous In–Ga oxide (In:Ga = 1:2)", "defect": "one added Cl", "series": "Added Cl atoms in amorphous In–Ga oxide (In:Ga = 1:2), from site to site", "method": "Plane-wave PAW DFT in our DFT code, at the one k-point (¼, ¼, ¼) and at the film's own fixed lattice. r²SCAN found the structures, with the middle of a smooth cutoff at 330 eV in the searches and then at 540 eV. HSE06, DD-PBE0 and HISS are single points at those structures, at 510 eV. DD-PBE0 has 1/ε∞ = 0.284 of exact exchange, by the film's calculated ε∞, and HISS is a double range-separated hybrid. An even number of electrons was relaxed without spin, and then tested for a lower magnetic state in r²SCAN, but not in the hybrids. \"HSE06, relaxed\" is no single point, but has each structure converged again in HSE06. At each charge DFT relaxed starting structures about the site. Where a first round of those gave a form of the wanted sort, with an even number of electrons, a learned potential proposed more. The lowest form of that sort was taken, which needn't be the lowest in the cell. Where hops were searched, it then settled, step by step, into any lower minimum that it reaches with its charge kept, either over less than 0.2 eV or, if that minimum is no hop away, by a way no higher than its lowest hop. The film wasn't annealed about it. Only the ion Cl⁻ was searched, between the film's atoms or in the place of an O that it pushes out. The first starts lay within about 3.5 Å of the chosen O, and were followed wherever they relaxed to. A formation energy has the Fermi level at the same method's conduction edge, counts Cl from ½Cl₂ at rest, and has Kumagai and Oba's correction for a charge's images. The edges are from a 2×2×2 mesh through Γ. Electrons that spread over more than a quarter of the atoms are the band's, and give no value. Atoms' charges and spins, lengths and harmonic wavenumbers are r²SCAN's, the last with all but the defect's own atoms held. A free energy adds the ideal gases, those atoms' modes and an O₂'s spin states, less the chosen O's three modes for each O of the film that those atoms include or replace, and no other change in the film's vibrations or edges. To see whether the glass itself had relaxed, each of r²SCAN's forms was undone and relaxed, which can miss a gain. A form one hop away wasn't, and may include one. It's the end of a hop that was recorded, and others may end lower. In, Ga and Zn count as bonded to O, F or N within 2.65, 2.35 and 2.5 Å, and to Cl within 0.35 more. Two anions are bonded within 2.1 Å, or 2.3 with Cl. A metal's count of O leaves out an added O₂. Its bond to O is broken or made if it passes that length by 0.15 Å on both sides. Coordinates are in Å from the middle of the defect's anions, or from the O that has most of a lone hole, as are a form's distances to the chosen site and to other forms. The film's change leaves out any atom that is added or taken out, with its bonds.", "film's_making": "The film is modelled by 8 cubic, periodic and stoichiometric cells of 180 atoms, with no surface and no hydrogen of their own. A learned potential cooled each from a melt, at 10 K/ps from 1,900 to 700 K, at no pressure. r²SCAN relaxed the cells to zero pressure, though a cube keeps a shear stress of about 1 GPa, and aged them: it put a vacancy (neutral, and +2) or a proton at each O, or a hydride beside each metal atom, relaxed, undid that and relaxed again, and kept any form that was over 0.04 eV lower with no O–O or metal–metal bond. A wider search can still find lower ones. A sputtered or ALD film isn't made so, and its structure may differ.", "known_errors": "At 30 sites of ten such defects in three compositions, r²SCAN's search was repeated with up to twice the starts and other random shakes. Of their 55 forms, 51 kept their energy within 0.05 eV. The other four differed by 0.3 to 0.5 eV (20 to 35% of r²SCAN's mean gap), two each way, so a search can miss a lower form. In cells four times as large, relaxed again in r²SCAN at the lower cutoff and with no new search, 55 formation energies moved by 0.13 eV, and 39 levels by 0.12 (root mean squares; both about 9% of that gap). Those of charged added O, of two holes and of two trapped electrons moved by up to 0.5. At the same structures, 16 r²SCAN levels differed in VASP by 0.04 eV, and 47 formation energies by 0.08 (root mean squares; 3 and 6% of that gap).", "lab_check": "No energy or level of this defect in an amorphous film was compared with a measurement, so those and their trends with composition are unchecked. In crystals, the enthalpies of making ZnCl₂, GaCl₃ and InCl₃ from their metals' oxides and Cl₂, with O₂ given off, were compared with measured ones, at 298 K and with r²SCAN's harmonic modes. HSE06's were 0.06 eV off for each Cl (a root mean square; 25% of these small enthalpies), within our bar of 0.2 eV, r²SCAN's 28%, DD-PBE0's 24% and HISS's 9%. HSE06's changes between metals were off by 12% of the measured changes, within our bar of 50%. None has dispersion, which would lower these open crystals, so errors may cancel there. HSE06's gap of amorphous InGaZnO₄ is 21% under measured ones, and DD-PBE0's and HISS's are 8 to 9% over.", "cell": {"atoms": "In24 Ga48 O108", "side_Å": 13.07, "film's_density_g/cm³": 5.82}, "site": "cell 6, site 92, an O that was chosen at random, apart from its cell's others", "cell's_gap_eV": {"r²SCAN": 1.98, "HSE06": 3.03, "DD-PBE0": 4.06, "HISS": 4.0, "HSE06, relaxed": 3.09}, "calculated_static_permittivity_in_the_correction": 12.8, "charges": [{"charge": "−1", "starting_structures": "54", "it_is": "a chloride ion", "its_anions": [{"atom": "Cl", "its_metals_(and_how_many_O_each_has)": "In at 2.56 Å (5 O), In at 2.56 Å (5 O), In at 2.73 Å (4 O)", "Bader_charge_e": -0.66}], "from_the_chosen_site_Å": 4.26, "film's_change": {"furthest_move": "O by 2.20 Å", "move_over_0.5_Å": "6 O, 4 In and 2 Ga", "bonds_broken": "8 In–O and 2 Ga–O", "bonds_made": "7 In–O and 6 Ga–O"}, "atoms_within_3.5_Å_xyz": "Cl 0.00 0.00 0.00; In 1.12 1.99 1.15; In -2.17 1.18 0.68; In 2.05 -1.36 -1.18; O -0.79 -2.08 1.83; O 0.09 -0.18 -2.89; O 2.76 -0.93 0.75; O 0.98 0.56 2.79; O 0.49 2.79 -1.02; O -3.01 -0.69 0.11; O -2.26 1.49 -1.51; Ga -0.49 -0.57 3.02; Ga -2.17 -2.29 0.59; O -1.03 2.86 1.17; O 2.65 0.60 -1.82; In -0.64 1.82 -2.79; O -2.09 0.38 2.64; O 0.79 -2.86 -1.69", "its_own_atoms'_wavenumbers_cm⁻¹": [260, 220, 193], "formation_energy_eV": {"r²SCAN": -0.58, "HSE06": -0.49, "DD-PBE0": -0.99, "HISS": -1.0, "HSE06, relaxed": -0.52}, "of_which_the_images'_correction_in_r²SCAN_eV": 0.07, "to_add_for_a_free_energy_eV": {"against": "1 bar of Cl₂"}}], "notes": ["At charge −1, this is the form into which it settled while its hops were searched, 0.04 eV under the first search's lowest in r²SCAN.", "At charge −1, the film doesn't go back once the defect is undone, but in r²SCAN stays 0.23 eV over where it began."], "note_on_the_runs": "A run of rough relaxations has up to four, with the time of all and the steps of the longest.", "run_times": ["rough r²SCAN relaxations of a search, in our DFT code, 20 runs (180 to 181 atoms): 70 to 1,114 s each on 4 vCPUs (AMD EPYC, Intel Xeon).", "relaxations with a learned potential, and not DFT (181 atoms): 8 s on one shared H100.", "r²SCAN relaxation and single point, in our DFT code, 5 runs (180 to 181 atoms): 196 to 309 s each on 8 vCPUs (AMD EPYC, AMD EPYC 9755).", "single points in HSE06, DD-PBE0, HISS, with the search for lower states, in our DFT code, 2 runs (181 atoms): 41 to 51 s each on one H100.", "HSE06 relaxation and single point, in our DFT code, 3 runs (180 to 181 atoms): 23 to 29 s each on one H100.", "r²SCAN force constants by finite differences, in our DFT code, 3 runs (180 to 181 atoms): 207 to 507 s each on 8 vCPUs (AMD EPYC, AMD EPYC 9755).", "the molecule Cl₂ in each method, with its modes, in our DFT code (2 atoms): 572 s on 8 vCPUs (Intel Xeon).", "single points in HSE06, DD-PBE0, HISS, with the search for lower states, in our DFT code (180 atoms): 1,153 s on 16 vCPUs (Intel Xeon).", "single points in r²SCAN, HSE06, DD-PBE0, HISS, with the search for lower states, in our DFT code (180 atoms): 3,346 s on 32 vCPUs (AMD EPYC).", "single points in HSE06, with the search for lower states, in our DFT code (180 atoms): 42 s on one H100."]}